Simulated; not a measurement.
{"formula": "LaPd2", "space_group": "P6/mmm", "property": "optical response and colour of a metal", "method": {"name": "r²SCAN", "program": "dft", "known_error": "In our tests on 21 metals, its reflectance near 633 nm missed the measured one by 4 percentage points in the median, but by 19 to 28 in copper, TiN and AuAl₂, and in an earlier test by 38 in VN."}, "notes": ["The spectrum is that of independent particles, without local fields or spin–orbit coupling. The free electrons' damping isn't calculated, but taken as 0.1 eV. The transitions between bands are smeared by 0.1 eV, and their lifetimes, which would smooth peaks and dips, are left out.", "A reflectance is a flat surface's at normal incidence, and the colour is that of its mirror reflection in daylight. They and ε are means over polarisations. The film is free-standing and has that mean ε, and the sunlight is AM1.5G. The sphere is far smaller than the wavelength, and a value for a range is a mean over photon energy.", "r²SCAN misplaces the f levels of La, so the transitions from or to them are unreliable.", "The lowest plasmon is taken as the first energy at which ε₁ rises through zero with an ε₂ under 2, or under 5 if that zero is sharp. The strongest peak of energy loss can lie far higher. Over 8 eV ε₁ often grazes zero, so the plasmon can be many eV wide, and another zero could have counted. Its energy hasn't been tested against measurement."], "caution": "The crystal's structure or ground state is in some doubt; see the notes after the results.", "values": {"unscreened_plasma_energy_of_free_electrons_eV": 4.03, "least_unscreened_plasma_energy_over_polarisations_eV": 3.4, "polarisation_of_plasmon_and_onset": "across c", "lowest_plasmon_eV": 9.36, "interband_onset_eV": null, "reflectance_percent": {"450 nm": 51, "550 nm": 54, "633 nm": 48, "650 nm": 48}, "permittivity_at_633_nm": {"ε1": 12, "ε2": 20}, "interband_ε2": {"0.5 eV": 15, "0.75 eV": 19, "1 eV": 15, "1.25 eV": 15, "1.5 eV": 14, "2 eV": 21, "3 eV": 15, "5 eV": 6.5}, "colour_CIELAB": {"L*": 78, "a*": -5, "b*": 1, "C*": 5}, "sunlight_absorbed_by_an_opaque_piece_percent": 50, "daylight_through_a_10_nm_film_percent": 18, "width_of_hyperbolic_range_eV": 0.0, "absorption_of_a_small_sphere_in_water_um2_per_um3": {"400 to 700 nm": 13, "700 to 1350 nm": 6.0}, "mean_interband_ε2_from_800_to_2500_nm": 16}, "structure": {"cell": {"a": 4.519, "c": 3.828}, "sites": [["La", "1a", 0, 0, 0], ["Pd", "2d", "1/3", "2/3", 0.5]], "relaxed_in": "r²SCAN", "starting_structure": "a guess, made by putting other elements into a known structure and scaling its cell"}, "ground_state": {"method": "r²SCAN", "program": "dft", "energy_above_hull_meV_per_atom": 85, "magnetic_order": "none"}, "notes_on_the_results": {"notes": ["The free electrons' plasma energy is 4.03 eV (4.3 across c and 3.4 along c). The plasmon is given for light polarised across c, where the crystal conducts best. That polarisation's ε₁ first rises through zero at 1.16 eV, but with an ε₂ of 16 that is too damped to count as a plasmon. The lowest zero that is sharp, or has little loss, is the plasmon at 9.36 eV.", "Up to 8 eV, the mean ε₂ of the transitions between bands has local peaks of 19 at 0.8 eV and 25 at 2.2 eV. For light polarised across c, the ε₂ of the transitions between bands is already over 1 at 0.3 eV, the lowest energy that is looked at, so no onset is given. A clear window, in which it stays under 1 just above the plasmon, is looked for only where the plasmon lies under 5 eV.", "At 633 nm, depending on the polarisation, it reflects 51% across c and 44% along c, a contrast of 6 points by the unrounded values.", "The absorption of a small sphere of it in water has no strong, clear peak between 0.5 and 5 eV, but rises to 79 μm² per μm³ by 5 eV. The sphere's plasmon needs ε₁ near −3.5 and a small ε₂.", "From 2.33 eV to 3.13 eV, ε₁ is negative for one polarisation and positive for another, and that is the widest of several such stretches. But to count as hyperbolic it has to be larger in size than ε₂ in both, and no such range is 0.05 eV wide. Within that stretch it comes nearest at 2.71 eV, where ε is −4.0 + 15i across c and 4.3 + 16i along c.", "The remaining notes are on the crystal's structure and ground state.", "The crystal's relaxation moved far from the starting structure.", "Another structure of this formula, one from Alexandria in space group Cmcm, lies 63 meV per atom below the crystal."]}, "run_times": {"this_property": ["r²SCAN single point with independent-particle optics (3 atoms, 1,100 k-points, 67 bands, k·p interpolation between the k-points): 45 s on 4 vCPUs (Intel Xeon)."]}}